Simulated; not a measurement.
{"film": "amorphous In–Ga–Zn oxide (In:Ga:Zn = 1:3:6)", "defect": "one added H", "method": "Plane-wave PAW DFT in VASP 6.6.1, with the potentials In_d, Ga_d_GW, Zn, O and H, at 450 eV, in a periodic amorphous cell of about 72 metal atoms, made self-consistent at the one k-point (¼, ¼, ¼). Each run begins with a rough one in PBEsol, which in a charged cell gives a BRMIX warning, as it starts from neutral atoms. Every run is a single point at a structure that r²SCAN relaxed in our DFT code, in a cell that a learned potential had quenched. A defect's structure is a minimum from a search about one site. It needn't be the lowest there, nor its charge the stable one. The cell has one defect for about 100 O, and a uniform background cancels any charge. Its O are matched to the perfect film's by the least movement, which also names any vacant site, and a distance from the defect is from the nearest of that site and its H. The O K edge is the absorption of X-rays by one O's 1s electron, in the dipole approximation, as the mean of three polarisations. The cell is made self-consistent, without spin, with a whole 1s electron or half of one taken from that O and from the cell, in the meta-GGA r²SCAN or LAK. With that density held, the empty levels are found at four special k-points. A line's energy is its level, plus the cost in total energy of the whole hole in the same functional, plus one constant for each method, which puts crystalline ZnO's highest peak at 537.6 eV, the median of seven published spectra, which span 1.1 eV. Lines are Gaussians, 1 eV wide at half height, and there are no vibrations or excitations of a second electron. Everything is for 528 to 548 eV. The edge is where the cross-section first reaches 0.25 Mb, the mean energy is weighted by it, and a peak is a maximum that stands out by 3% of the highest. An initial-state shift is the depth of r²SCAN's 1s level with no hole, less the mean in the perfect cell. For that, the levels of the half of the atoms that lie furthest from the defect are aligned with the perfect cell's. The O is the hydroxyl's, or at a vacancy the one within 4 Å whose level the vacancy changes most, up or down. It's compared with the O at the same site of the perfect film. A film's spectrum would be the mean over all its O. The initial-state shifts aren't corrected for the charged defect's periodic images or background. In, Ga and Zn count as bonded to O within 2.65, 2.35 and 2.5 Å, and to H within 2.45, 2.2 and 2.25, and H to O within 1.3.", "film's_making": "The film is modelled by 8 cubic, periodic and stoichiometric cells of 154 atoms, with no surface and no hydrogen of their own. A learned potential cooled each from a melt, at 10 K/ps from 1,900 to 700 K, at no pressure. r²SCAN relaxed the cells to zero pressure, though a cube keeps a shear stress of about 1 GPa, and aged them: it put a vacancy (neutral, and +2) or a proton at each O, or a hydride beside each metal atom, relaxed, undid that and relaxed again, and kept any form that was over 0.04 eV lower with no O–O or metal–metal bond. A wider search can still find lower ones. A sputtered or ALD film isn't made so, and its structure may differ.", "known_errors": "At three sites in r²SCAN with a whole hole, a 3×3×3 mesh in place of the four k-points changed the cross-section by 1% on average, and moved the edge and peaks by at most 0.1 eV, though a faint peak can come or go. No larger cell was tried, and no second code has repeated a spectrum.", "lab_check": "Six measured peaks of crystalline β-Ga₂O₃, In₂O₃ and Mg(OH)₂ were compared with our nearest ones. On the scale that we had fixed beforehand, from the highest peaks of ZnO and MgO, r²SCAN's with a whole hole were 1.0 eV off on average, or 30% of the peaks' spacing, which misses our bar of 15%. That matched different peaks of MgO, so after seeing the spectra we set the scale here on ZnO alone. On it the miss is 0.5 eV (15%) with a whole hole in either functional, which is no fresh test. Half a hole does as well on the oxides, but gives no separate first peak in the hydroxide. The heights weren't checked, and we found no measured spectrum of a film like these or of a defect.", "series": "O K edges: added H atoms in amorphous In–Ga–Zn oxide (In:Ga:Zn = 1:3:6)", "cell": {"name": "cell 2, site 146", "atoms_with_no_defect": "In7 Ga21 Zn42 O84", "side_Å": 12.38, "film's_density_g/cm³": 5.44}, "charge": "+1", "hydrogen_is": "a hydroxyl", "atoms_within_4_Å_of_the_defect_or_described_below,_by_their_numbers_in_this_cell,_xyz_in_Å": "H 154: 0.00 0.00 0.00; O 144: -0.57 0.17 0.77; O 99: 0.54 -1.05 -1.82; Ga 24: 0.17 -0.74 2.25; Zn 49: -0.94 2.12 0.52; O 139: 0.43 2.29 -0.85; Ga 8: -1.32 -1.13 -1.97; O 116: -1.98 0.59 -1.75; O 98: 1.31 -1.90 1.45; In 1: 1.67 -2.30 -0.53; O 92: 2.60 0.99 0.91; O 146: -1.96 -2.17 -0.66; Ga 23: 2.21 2.21 -0.34; Zn 57: -3.15 0.11 0.12; O 129: 0.68 0.66 3.35; In 6: -0.80 2.26 -2.54; Zn 41: 1.28 2.26 2.35; O 130: -2.86 1.95 0.62; O 93: -1.24 -1.79 2.82; Zn 48: -2.30 -2.49 1.26; Ga 22: 1.30 -0.52 -3.47; O 117: -0.86 3.03 2.33; O 83: 3.63 -1.56 -0.12", "O": "atom 144", "is": "a hydroxyl's O", "neighbours_(and_how_many_O_each_metal_has)": "Ga at 1.89 Å (4 O), Zn at 2.00 Å (4 O); H at 0.969 Å", "from_the_defect_Å": 0.97, "in_the_perfect_film": "Ga at 1.80 Å (4 O), Zn at 1.90 Å (4 O), Zn at 2.13 Å (5 O)", "moved_from_there_Å": 0.37, "initial-state_shift_in_r²SCAN_eV": 0.85, "of_which_the_change_from_the_perfect_film_eV": 1.72, "absorption_in_the_perfect_film": {"cross-section_in_Mb_at_every_0.5_eV_from_528_eV": {"r²SCAN, whole hole": "0.00 0.00 0.00 0.00 0.01 0.04 0.11 0.21 0.30 0.43 0.56 0.62 0.69 0.81 0.89 0.88 0.79 0.71 0.79 0.91 0.89 0.83 0.76 0.70 0.64 0.60 0.60 0.53 0.44 0.40 0.40 0.37 0.31 0.29 0.32 0.34 0.33 0.30 0.30 0.29 0.28", "r²SCAN, half a hole": "0.00 0.00 0.00 0.01 0.03 0.07 0.15 0.22 0.31 0.41 0.49 0.58 0.68 0.78 0.86 0.87 0.82 0.82 0.91 0.96 0.99 0.98 0.95 0.93 0.86 0.84 0.81 0.72 0.64 0.59 0.54 0.43 0.37 0.37 0.40 0.39 0.36 0.36 0.34 0.32 0.31", "LAK, whole hole": "0.00 0.00 0.00 0.00 0.01 0.05 0.12 0.21 0.30 0.43 0.54 0.59 0.68 0.81 0.89 0.87 0.76 0.69 0.77 0.87 0.84 0.79 0.73 0.68 0.62 0.58 0.58 0.51 0.43 0.39 0.39 0.37 0.30 0.28 0.31 0.33 0.32 0.30 0.30 0.28 0.27"}, "peaks_in_eV_(and_Mb)": {"r²SCAN, whole hole": "535.2 (0.89), 537.6 (0.91), 545.6 (0.34)", "r²SCAN, half a hole": "535.3 (0.87), 538.1 (1.00), 545.1 (0.40)", "LAK, whole hole": "535.2 (0.89), 537.6 (0.87), 545.5 (0.33)"}, "edge_eV": {"r²SCAN, whole hole": 531.71, "r²SCAN, half a hole": 531.71, "LAK, whole hole": 531.74}, "mean_energy_eV": {"r²SCAN, whole hole": 538.55, "r²SCAN, half a hole": 538.89, "LAK, whole hole": 538.53}}, "absorption_with_the_defect": {"cross-section_in_Mb_at_every_0.5_eV_from_528_eV": {"r²SCAN, whole hole": "0.00 0.00 0.00 0.00 0.00 0.00 0.00 0.00 0.00 0.02 0.06 0.14 0.28 0.47 0.76 1.04 1.24 1.29 1.24 1.12 1.00 0.94 1.07 1.16 0.99 0.76 0.63 0.57 0.53 0.49 0.48 0.45 0.41 0.39 0.37 0.33 0.32 0.32 0.31 0.28 0.28", "r²SCAN, half a hole": "0.00 0.00 0.00 0.00 0.00 0.00 0.00 0.00 0.01 0.02 0.06 0.12 0.19 0.30 0.41 0.51 0.68 0.89 1.02 1.09 1.08 1.06 1.24 1.44 1.45 1.27 1.04 0.90 0.79 0.70 0.65 0.59 0.56 0.54 0.49 0.45 0.41 0.40 0.36 0.34 0.34", "LAK, whole hole": "0.00 0.00 0.00 0.00 0.00 0.00 0.00 0.00 0.00 0.02 0.07 0.16 0.29 0.49 0.78 1.05 1.21 1.24 1.20 1.10 0.99 0.89 0.96 1.07 0.99 0.78 0.65 0.58 0.53 0.49 0.47 0.46 0.41 0.38 0.36 0.33 0.32 0.31 0.31 0.29 0.28"}, "peaks_in_eV_(and_Mb)": {"r²SCAN, whole hole": "536.4 (1.29), 539.4 (1.16)", "r²SCAN, half a hole": "537.7 (1.10), 539.7 (1.47)", "LAK, whole hole": "536.4 (1.25), 539.6 (1.07)"}, "edge_eV": {"r²SCAN, whole hole": 533.91, "r²SCAN, half a hole": 534.3, "LAK, whole hole": 533.86}, "mean_energy_eV": {"r²SCAN, whole hole": 539.41, "r²SCAN, half a hole": 540.27, "LAK, whole hole": 539.41}}, "change_from_the_perfect_film_eV": {"edge": {"r²SCAN, whole hole": 2.21, "r²SCAN, half a hole": 2.58, "LAK, whole hole": 2.13}, "mean energy": {"r²SCAN, whole hole": 0.86, "r²SCAN, half a hole": 1.38, "LAK, whole hole": 0.88}}, "run_times": ["r²SCAN ground state, with core levels and field gradients, in VASP, 2 runs (154 to 155 atoms): 320 to 357 s each on 16 vCPUs (AMD EPYC, Intel Xeon).", "r²SCAN single point with a core hole, and its absorption at that density, in VASP, 2 runs (154 to 155 atoms): 1,249 to 1,461 s each on 16 vCPUs (Intel Xeon).", "r²SCAN single point with half a core hole, and its absorption at that density, in VASP, 2 runs (154 to 155 atoms): 1,082 to 1,781 s each on 16 vCPUs (AMD EPYC).", "LAK single point with a core hole, and its absorption at that density, in VASP, 2 runs (154 to 155 atoms): 1,397 to 1,708 s each on 16 vCPUs (AMD EPYC, Intel Xeon).", "LAK ground state, with core levels and field gradients, in VASP, 2 runs (154 to 155 atoms): 556 to 586 s each on 16 vCPUs (AMD EPYC, Intel Xeon)."]}